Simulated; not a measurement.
{"formula": "Sc5Pd6Cu", "space_group": "Immm", "property": "Bader charges", "method": {"name": "r²SCAN, with Bader's analysis of the density", "program": "our DFT code", "known_error": "In our tests on over 100 crystals, our DFT code's and VASP's mean charges of an element differed by 0.01 e in the median, and by about 0.3 e at most, in perchlorates, where our DFT code's match a calculation with all the electrons."}, "notes": ["Sites are numbered by element in the order of the structure's list, and are given only where an element's atoms differ by 0.05 e or more.", "A Bader charge is not an oxidation state: in a salt it's usually smaller, and in an alloy it also counts how the atoms share the space.", "Our own script averages the atoms' charges, and gives any maximum of the density on a bond between two like atoms of a non-metal or metalloid to those atoms.", "Electrons between the atoms, as in an electride, count as an atom's unless the density has a maximum there."], "structure": {"cell": {"a": 4.565, "b": 6.598, "c": 13.581}, "sites": [["Sc", "2a", 0, 0, 0], ["Sc", "4i", 0, 0, 0.3491], ["Sc", "4j", 0.5, 0, 0.1726], ["Pd", "4h", 0, 0.2684, 0.5], ["Pd", "8l", 0, 0.2465, 0.1673], ["Cu", "2d", 0.5, 0, 0.5]], "relaxed_in": "r²SCAN", "starting_structure": "a calculated one from the Alexandria database"}, "values": {"mean_charges_e": {"Sc": 1.61, "Pd": -1.32, "Cu": -0.09}, "charges_of_unlike_sites_e": {"Pd1": -1.25, "Pd2": -1.36}, "mean_basin_volumes_Å3": {"Sc": 10.5, "Pd": 22.8, "Cu": 15.0}}, "ground_state": {"method": "r²SCAN", "program": "our DFT code", "energy_above_hull_meV_per_atom": 45, "magnetic_order": "none"}, "run_times": {"this_property": ["Our DFT code, r²SCAN single point with Bader charges (12 atoms, 480 k-points): 17 s on 16 vCPUs (AMD EPYC)."]}}